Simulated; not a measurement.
{"formula": "Sc2NiSe", "space_group": "Cmcm", "property": "plasma frequency and Fermi velocity", "method": {"name": "r²SCAN", "program": "The DFT code and BoltzTraP2 26.3.1", "known_error": "In our tests on 28 metals, its plasma frequencies missed the measured ones by 13% in the median and were mostly too high, most of all in the magnets Fe and FeSn, at 1.7 and 2.6 times the measured."}, "notes": ["BoltzTraP2 interpolated the bands from 624 irreducible k-points. The sums over the Fermi surface are at 300 K, without spin–orbit coupling. The plasma frequency is Drude's, unscreened. All electrons are taken to have one mean free path λ, which isn't calculated. Correlations that make electrons heavier are left out."], "structure": {"cell": {"a": 3.668, "b": 20.467, "c": 3.956}, "sites": [["Sc", "4c", 0, 0.059, 0.25], ["Sc", "4c", 0, 0.3348, 0.25], ["Ni", "4c", 0, 0.4629, 0.25], ["Se", "4c", 0, 0.1923, 0.25]], "relaxed_in": "r²SCAN", "starting_structure": "a calculated one from the Alexandria database"}, "values": {"plasma_frequency_eV": 2.85, "rms_fermi_velocity_1e5_m_per_s": 2.75, "resistivity_times_mean_free_path_1e-16_ohm_m2": 18.1, "lowest_plasma_frequency_eV": 1.4, "highest_plasma_frequency_eV": 3.66, "resistivity_times_mean_free_path_along_best_axis_1e-16_ohm_m2": 11.2, "resistivity_times_mean_free_path_along_worst_axis_1e-16_ohm_m2": 68.7}, "ground_state": {"method": "r²SCAN", "program": "dft", "energy_above_hull_meV_per_atom": 40, "magnetic_order": "none"}, "notes_on_the_results": {"notes": ["The plasma frequency is 3.66 eV along a, 3.02 along c and 1.40 along b, with a root mean square of 2.85. On their own k-mesh, these sums have 0.76 states per eV and atom at the Fermi level.", "The resistivity times λ is 11.2 × 10⁻¹⁶ Ω m² along a, 16.1 along c and 68.7 along b, with a harmonic mean of 18.1."]}, "run_times": {"this_property": ["r²SCAN single point with band energies (8 atoms, 384 k-points, bands at 108 k-points): 37 s on 4 vCPUs (Intel Xeon).", "r²SCAN single point with band energies, 4 runs (8 atoms, 384 k-points): from 10 s (bands at 258 k-points) to 14 s (bands at 320 k-points) on 16 vCPUs (AMD EPYC), summing to 51 s.", "BoltzTraP2, band interpolation and Boltzmann transport, 3 runs (8 atoms, 5 bands): from 4 s (108 irreducible k-points) to 6 s (624 irreducible k-points) on 4 vCPUs (AMD EPYC), summing to 14 s.", "Together these used 17 vCPU-minutes."]}}